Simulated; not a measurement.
{"material": "amorphous SiO₂/largely crystalline HfO₂ with an oxide layer of 75% Li and 25% Pb", "family": "dipole layers between amorphous silica and largely crystalline hafnia", "design": {"dopant": "Li", "codopant": "Pb", "share": 25}, "added_cations_1e14_per_cm2": {"Li": 5.44, "Pb": 1.81}, "method": "Learned potentials made this structure. NEP89 quenched the two films, and PET-MAD relaxed them, and then, with every mass set to 25 u, melted the middle of the stack at 5000 K, held it at 3200 K for 4.5 ps, cooled it to 1400 K in 9 ps and then to 100 K, and relaxed it. r²SCAN at 500 eV (PAW, Γ point, dipole correction) then relaxed it for up to 12 steps, towards 0.12 eV/Å. Atoms tagged 0 stayed where the potentials put them, and those tagged 2 moved as one body. The undoped stacks' and crystalline oxides' values were calculated beforehand in the DFT code, with the same PAW files. A threshold shift is the vacuum step of a blank, which is the same stack with a layer of HfO₂, less this stack's.", "check_against_measurements": "This method missed its check: for six elements, differences between mean shifts were 0.32 V off, where 0.25 was allowed and predicting no change gives 0.44. That supports a large change's direction, and not its size. The other quantities are unchecked. No measured shift was compared for Li. No measured shift was compared for Pb.", "limits": "There is no silicon channel, gate metal or fixed charge, and the layer was put at the interface by hand. The potentials have no explicit long-range electrostatics. PET-MAD's energies favour large dipoles more than r²SCAN's do, so it probably exaggerates differences between layers. The slab's free faces can set its gap. The melt's height is fixed by an assumed volume for each oxide, which the added thickness mostly repeats.", "note": "This is one small glass. Its step scatters from glass to glass by 0.6 to 1.2 V, depending on the layer, so only the mean of many is a prediction. A state's shares are as the DFT code divides it among the atoms, and another division would give other shares.", "zero_of_the_shifts": "The blank only adds HfO₂ to HfO₂, which should shift nothing, yet its vacuum step lies 0.26 ± 0.05 V from that of the stack with no layer, for an unknown cause. So the zero of these shifts is unsure by about that much, and those from the blank were mostly more negative than the measured ones.", "threshold_shift_of_all_cells_V": {"mean": -0.996, "standard_error": 0.079, "cells": 126, "mean_from_the_stack_with_no_layer": -0.726}, "r2SCAN": {"vacuum_step_hafnia_less_silica_eV": -0.44, "slab_gap_eV": 4.036, "highest_filled_state_shares": {"O": 0.76, "Si": 0.02, "Hf": 0.04, "Li": 0.01, "Pb": 0.17}, "lowest_empty_state_shares": {"O": 0.41, "Si": 0.0, "Hf": 0.56, "Li": 0.0, "Pb": 0.02}, "threshold_shift_V": -0.327, "largest_force_left_eV_per_angstrom": 0.074, "dopants": {"Li": {"effective_coordination_number": 2.38, "oxygen_bond_angstrom": 1.942, "share_of_its_oxygens_on_Si": 0.73, "share_of_its_oxygens_on_Hf": 0.36}, "Pb": {"effective_coordination_number": 4.9, "oxygen_bond_angstrom": 2.513, "share_of_its_oxygens_on_Si": 0.3, "share_of_its_oxygens_on_Hf": 0.8}}, "Si_O_Si_bridges": 42, "oxygens_on_one_Si": 12, "O_O_bonds": 0}, "structure_from_the_learned_potentials": {"cell_angstrom": [10.5, 10.5, 28.0], "elements": "O Si Si O O Si Si O O Si O O O O O O Si Si O O O O O Si O O O O O Si O O Si Si Si O O O O O Si O Si O O Si O Si O O O O O O Si Si Si O Si O Si O O O O O Si Si Si O O O O O Hf O O O O O Hf O Hf O Hf O O O O Hf O O O O O Hf O Hf Hf O Hf O O Hf Hf O O O O Hf O O Hf O O Hf Hf O Hf Hf O Hf Hf O O O Hf O O O O Hf O Hf O O Hf Hf O O O O O O Li Li Pb Li O Li Pb O O Li O Li O", "tags": "1000100101101101111100110000111110100111001011001001100111001011001001112222122121212212112222211222212112121122122112121111112121122112221111111111111111111", "positions_angstrom": [[0.239, 1.918, 11.929], [0.858, 0.258, 6.578], [0.683, 7.931, 6.23], [0.767, 7.976, 7.86], [5.831, 1.744, 13.043], [5.648, 7.048, 6.484], [1.409, 3.101, 6.643], [6.775, 3.979, 14.069], [6.904, 7.275, 5.432], [1.802, 1.592, 12.112], [8.865, 0.053, 11.692], [8.52, 2.298, 8.105], [2.242, 2.113, 13.557], [4.942, 10.368, 11.409], [2.857, 6.079, 7.949], [2.948, 7.97, 12.321], [8.129, 7.04, 15.732], [5.278, 0.198, 12.969], [9.886, 5.784, 11.496], [2.043, 8.795, 10.021], [10.346, 3.455, 6.384], [1.143, 9.414, 5.696], [2.036, 0.008, 11.979], [9.456, 9.123, 11.194], [4.306, 6.373, 5.828], [8.108, 4.556, 6.884], [7.948, 8.412, 7.517], [8.141, 2.042, 5.632], [8.369, 7.938, 11.158], [7.595, 2.57, 9.436], [8.7, 2.602, 10.609], [1.979, 4.785, 10.058], [6.794, 5.528, 13.438], [8.178, 8.204, 5.896], [5.419, 0.325, 9.91], [1.36, 10.481, 8.1], [1.685, 6.778, 5.702], [2.513, 2.268, 10.79], [4.25, 0.53, 8.901], [0.282, 8.622, 12.032], [8.206, 0.493, 6.186], [6.148, 6.028, 7.632], [7.058, 2.371, 13.931], [6.993, 0.261, 7.28], [8.04, 8.644, 15.56], [1.863, 8.938, 11.69], [1.627, 2.932, 8.23], [8.802, 3.104, 6.709], [9.998, 9.438, 9.675], [5.395, 8.51, 7.214], [6.852, 3.969, 9.135], [6.295, 9.447, 9.494], [4.188, 6.443, 10.298], [9.749, 0.4, 6.7], [2.838, 5.842, 6.356], [2.528, 3.272, 9.555], [8.466, 6.293, 10.995], [7.238, 5.621, 11.857], [6.639, 9.308, 7.949], [1.596, 1.596, 6.01], [9.17, 1.655, 11.837], [2.412, 4.269, 6.07], [5.301, 6.12, 13.631], [6.516, 1.506, 9.93], [9.667, 7.594, 5.706], [8.064, 9.692, 5.191], [3.392, 5.478, 9.376], [0.899, 9.18, 8.951], [7.376, 5.182, 8.201], [8.314, 5.978, 9.32], [8.488, 2.23, 13.164], [3.958, 3.924, 9.101], [4.548, 6.588, 20.998], [4.218, 8.338, 22.809], [3.069, 10.088, 22.383], [7.026, 4.838, 22.762], [3.967, 5.998, 16.922], [9.471, 8.341, 22.806], [7.069, 10.092, 20.803], [10.008, 10.117, 17.608], [0.405, 1.338, 21.276], [0.567, 8.299, 19.168], [5.662, 4.838, 21.284], [8.531, 1.717, 18.558], [3.072, 3.088, 22.38], [1.774, 4.844, 22.759], [3.566, 3.139, 15.904], [7.075, 6.582, 20.801], [1.537, 6.27, 17.575], [3.15, 6.726, 18.566], [4.545, 3.088, 20.99], [4.544, 10.091, 20.998], [9.796, 6.592, 20.993], [1.773, 1.338, 22.749], [9.47, 4.844, 22.809], [1.493, 10.107, 18.368], [4.781, 0.916, 16.48], [8.325, 6.589, 22.386], [5.66, 1.34, 21.288], [9.468, 1.334, 22.804], [8.323, 3.089, 22.391], [6.331, 9.677, 13.609], [1.82, 3.092, 20.796], [7.431, 3.364, 18.746], [2.347, 4.788, 16.175], [7.075, 3.089, 20.805], [3.061, 8.664, 18.227], [9.796, 3.092, 21.001], [0.676, 1.329, 19.182], [4.808, 9.912, 18.084], [9.789, 10.088, 20.988], [7.029, 8.338, 22.755], [8.453, 10.144, 18.825], [1.82, 10.086, 20.796], [1.824, 6.588, 20.796], [4.535, 2.498, 17.8], [6.861, 6.631, 18.647], [4.214, 1.343, 22.809], [3.105, 1.275, 15.203], [3.072, 6.587, 22.384], [8.398, 5.165, 18.624], [1.313, 3.183, 18.705], [10.058, 6.602, 18.378], [1.701, 0.367, 16.305], [5.055, 8.936, 16.335], [7.268, 1.437, 15.238], [0.41, 4.842, 21.282], [9.523, 6.648, 16.472], [1.776, 8.34, 22.753], [5.825, 4.941, 19.228], [6.9, 10.102, 17.697], [8.323, 10.088, 22.385], [7.026, 1.343, 22.764], [6.604, 9.987, 15.587], [5.488, 8.134, 19.135], [4.216, 4.834, 22.803], [0.409, 8.342, 21.278], [5.658, 8.34, 21.284], [7.969, 6.301, 14.281], [3.117, 3.901, 18.402], [6.222, 3.382, 17.196], [5.682, 1.501, 19.158], [0.881, 3.405, 16.76], [3.231, 0.789, 18.476], [0.57, 5.946, 13.071], [5.723, 4.963, 16.186], [9.982, 1.402, 16.158], [4.015, 6.177, 12.16], [2.031, 5.651, 14.505], [0.165, 5.052, 10.093], [3.762, 7.574, 14.719], [6.866, 6.489, 16.637], [8.443, 7.952, 18.8], [4.359, 8.225, 10.805], [3.978, 0.042, 13.922], [3.451, 9.942, 7.871], [0.355, 4.817, 19.238]]}, "structure_after_r2SCAN": {"cell_angstrom": [10.5, 10.5, 28.0], "elements": "O Si Si O O Si Si O O Si O O O O O O Si Si O O O O O Si O O O O O Si O O Si Si Si O O O O O Si O Si O O Si O Si O O O O O O Si Si Si O Si O Si O O O O O Si Si Si O O O O O Hf O O O O O Hf O Hf O Hf O O O O Hf O O O O O Hf O Hf Hf O Hf O O Hf Hf O O O O Hf O O Hf O O Hf Hf O Hf Hf O Hf Hf O O O Hf O O O O Hf O Hf O O Hf Hf O O O O O O Li Li Pb Li O Li Pb O O Li O Li O", "tags": "1000100101101101111100110000111110100111001011001001100111001011001001112222122121212212112222211222212112121122122112121111112121122112221111111111111111111", "positions_angstrom": [[0.309, 2.179, 11.517], [0.858, 0.258, 6.578], [0.683, 7.931, 6.23], [0.767, 7.976, 7.86], [6.108, 1.906, 12.741], [5.648, 7.048, 6.484], [1.409, 3.101, 6.643], [6.963, 4.153, 13.86], [6.904, 7.275, 5.432], [1.813, 1.717, 11.967], [9.055, 0.12, 11.76], [8.52, 2.298, 8.105], [2.084, 2.438, 13.36], [4.86, 10.535, 11.312], [2.857, 6.079, 7.949], [3.069, 8.18, 12.283], [8.167, 7.384, 15.517], [5.288, 0.481, 12.817], [9.872, 5.816, 11.463], [2.057, 8.866, 10.019], [10.346, 3.455, 6.384], [1.143, 9.414, 5.696], [1.857, 0.114, 12.023], [9.529, 9.157, 11.211], [4.306, 6.373, 5.828], [8.108, 4.556, 6.884], [7.948, 8.412, 7.517], [8.141, 2.042, 5.632], [8.417, 8.012, 11.136], [7.555, 2.562, 9.397], [8.569, 2.622, 10.635], [1.994, 4.696, 10.103], [6.85, 5.717, 13.326], [8.178, 8.204, 5.896], [5.357, 0.336, 9.794], [1.36, 10.481, 8.1], [1.685, 6.778, 5.702], [2.706, 2.183, 10.678], [4.245, 0.467, 8.714], [0.35, 8.574, 12.024], [8.206, 0.493, 6.186], [6.148, 6.028, 7.632], [7.222, 2.566, 13.738], [6.993, 0.261, 7.28], [8.12, 8.984, 15.287], [1.905, 9.044, 11.666], [1.627, 2.932, 8.23], [8.802, 3.104, 6.709], [10.016, 9.48, 9.686], [5.395, 8.51, 7.214], [6.852, 3.969, 9.135], [6.259, 9.437, 9.492], [4.093, 6.431, 10.381], [9.749, 0.4, 6.7], [2.838, 5.842, 6.356], [2.598, 3.251, 9.493], [8.491, 6.362, 10.903], [7.2, 5.791, 11.737], [6.639, 9.308, 7.949], [1.596, 1.596, 6.01], [9.275, 1.734, 11.771], [2.412, 4.269, 6.07], [5.36, 6.235, 13.682], [6.465, 1.492, 9.793], [9.667, 7.594, 5.706], [8.064, 9.692, 5.191], [3.347, 5.481, 9.4], [0.899, 9.18, 8.951], [7.376, 5.182, 8.201], [8.273, 6.05, 9.269], [8.751, 2.334, 13.165], [3.98, 3.971, 9.026], [4.466, 7.134, 20.772], [4.136, 8.883, 22.583], [2.987, 10.634, 22.158], [6.944, 5.384, 22.537], [3.968, 6.542, 16.701], [9.389, 8.886, 22.581], [6.987, 10.637, 20.578], [9.933, 10.618, 17.35], [0.323, 1.884, 21.051], [0.46, 8.876, 18.956], [5.58, 5.383, 21.059], [8.479, 2.242, 18.246], [2.99, 3.633, 22.155], [1.692, 5.389, 22.534], [3.465, 3.657, 15.692], [6.993, 7.128, 20.576], [1.567, 6.835, 17.457], [3.258, 7.282, 18.388], [4.463, 3.634, 20.764], [4.462, 10.636, 20.773], [9.714, 7.137, 20.768], [1.691, 1.884, 22.524], [9.388, 5.389, 22.584], [1.438, 10.65, 18.141], [4.683, 1.425, 16.318], [8.243, 7.134, 22.161], [5.578, 1.886, 21.062], [9.386, 1.88, 22.579], [8.241, 3.635, 22.166], [6.178, 9.858, 13.533], [1.738, 3.638, 20.571], [7.346, 3.835, 18.514], [2.284, 5.355, 16.007], [6.993, 3.634, 20.579], [3.006, 9.223, 18.043], [9.714, 3.638, 20.775], [0.574, 1.865, 18.946], [4.738, 10.476, 17.907], [9.707, 10.634, 20.762], [6.947, 8.883, 22.529], [8.453, 10.6, 18.628], [1.738, 10.631, 20.57], [1.742, 7.133, 20.571], [4.468, 3.059, 17.567], [6.822, 7.12, 18.421], [4.132, 1.888, 22.583], [3.046, 1.78, 15.04], [2.99, 7.133, 22.159], [8.304, 5.656, 18.45], [1.27, 3.709, 18.493], [10.064, 7.114, 18.201], [1.672, 0.893, 16.155], [5.032, 9.425, 16.199], [7.281, 1.706, 15.103], [0.328, 5.388, 21.056], [9.545, 7.029, 16.294], [1.694, 8.886, 22.528], [5.676, 5.514, 19.001], [6.858, 10.572, 17.538], [8.241, 10.633, 22.16], [6.944, 1.888, 22.538], [6.673, 10.281, 15.462], [5.368, 8.598, 18.902], [4.134, 5.38, 22.578], [0.327, 8.887, 21.053], [5.576, 8.885, 21.059], [8.033, 6.549, 14.116], [3.058, 4.45, 18.175], [6.151, 3.936, 16.953], [5.662, 2.1, 18.927], [0.816, 4.003, 16.573], [3.175, 1.367, 18.331], [0.458, 6.502, 12.98], [5.612, 5.526, 15.907], [9.833, 2.001, 16.043], [3.762, 6.211, 12.325], [2.028, 6.134, 14.29], [0.24, 4.382, 10.853], [3.951, 8.017, 14.602], [6.856, 6.964, 16.408], [8.388, 8.465, 18.575], [4.487, 8.167, 10.87], [3.982, 0.617, 13.735], [3.542, 9.752, 7.734], [0.289, 5.331, 19.021]]}, "run_times": ["melt and quench of 2 cells with the learned potential PET-MAD, 64 runs (157 atoms): 3,296 to 5,521 s each on 4 vCPUs (AMD EPYC, Intel Xeon).", "r²SCAN relaxation, 126 runs (157 atoms): 100 to 691 s each on 16 vCPUs (AMD EPYC, Intel Xeon).", "HSE06 single point, 4 runs (157 atoms): 333 to 671 s each on 16 vCPUs (AMD EPYC, Intel Xeon)."]}